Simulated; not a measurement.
{"formula": "Ba3CaPdO6", "space_group": "R-3c", "property": "Seebeck coefficient against doping and temperature", "of": {"carriers": "electrons"}, "method": {"name": "Boltzmann equation at a constant relaxation time, on r²SCAN's bands with spin–orbit coupling", "program": "The DFT code and BoltzTraP2 26.3.1", "known_error": "In our only tests with gaps over 1 eV in r²SCAN, on three oxides and TiCoSb, whose gaps reach 2.2 eV, it fell short of all 14 measured coefficients, typically by a third."}, "notes": ["BoltzTraP2 interpolated the bands from 62 k-points that symmetry leaves distinct, and misses further points near the edges by about 1 meV.", "Each mass is that of one parabolic band with as many electrons and the same conductivity or Seebeck coefficient.", "The values without an axis are for grains of all orientations side by side.", "While one sign of carrier conducts, the coefficient depends on how the relaxation time changes with energy, and not on its length. The second set of values has scattering in proportion to the density of states, which in doped crystals missed measurements by more, nearly always falling short, and sometimes had the wrong sign.", "Doping only moves the Fermi level in the static crystal's bands, which is crude at 10²¹ per cm³. Phonon drag and polarons are left out, and whether the crystal can be so doped or so heated isn't calculated.", "The remaining notes are on the crystal's structure and ground state.", "In our tests on compounds of Rh, Ir, Pd, Pt or Au with oxygen or a halogen, the gap in r²SCAN was typically 30 to 50% narrower than HSE06's, which may itself be too wide."], "caution": "Some of these results are doubtful; see the notes after them.", "structure": {"cell": {"a": 10.237, "c": 11.727}, "sites": [["Ba", "18e", 0.3635, 0, 0.25], ["Ca", "6a", 0, 0, 0.25], ["Pd", "6b", 0, 0, 0], ["O", "36f", 0.0181, 0.1684, 0.3935]], "relaxed_in": "r²SCAN", "starting_structure": "a guess, made by putting other elements into another crystal's structure, and relaxing or resizing it with learned potentials"}, "values": {"net_doping_per_cm3": [1e+18, 1e+19, 1e+20, 1e+21], "seebeck_coefficient_microvolt_per_K": {"300 K": [-757, -558, -361, -171], "600 K": [-812, -614, -416, -216], "900 K": [-834, -635, -437, -236]}, "seebeck_coefficient_with_scattering_by_density_of_states_microvolt_per_K": {"300 K": [-678, -480, -286, -120], "600 K": [-774, -576, -378, -184], "900 K": [-810, -612, -413, -215]}, "seebeck_coefficient_by_axis_microvolt_per_K": {"a": {"300 K": [-760, -562, -365, -172], "600 K": [-814, -615, -417, -217], "900 K": [-834, -636, -437, -237]}, "c": {"300 K": [-751, -552, -356, -168], "600 K": [-810, -612, -414, -215], "900 K": [-832, -634, -435, -235]}}, "conductivity_over_relaxation_time_1e18_per_ohm_m_s": {"300 K": [0.0048, 0.048, 0.48, 4.3], "600 K": [0.003, 0.03, 0.3, 2.7], "900 K": [0.0021, 0.021, 0.2, 1.9]}, "conductivity_over_relaxation_time_by_axis_1e18_per_ohm_m_s": {"a": {"300 K": [0.0045, 0.045, 0.44, 4.0], "600 K": [0.0028, 0.028, 0.28, 2.6], "900 K": [0.002, 0.02, 0.19, 1.8]}, "c": {"300 K": [0.0055, 0.055, 0.54, 4.8], "600 K": [0.0033, 0.033, 0.33, 3.0], "900 K": [0.0023, 0.023, 0.23, 2.1]}}, "fermi_level_above_the_conduction_band_bottom_eV": {"300 K": [-0.16, -0.1, -0.04, 0.03], "600 K": [-0.39, -0.27, -0.15, -0.03], "900 K": [-0.64, -0.46, -0.28, -0.09]}, "conductivity_mass_in_electron_masses": {"300 K": [5.8, 5.8, 5.9, 6.6], "600 K": [9.4, 9.4, 9.5, 10], "900 K": [14, 14, 14, 15]}, "seebeck_mass_in_electron_masses": {"300 K": [7.7, 7.7, 7.7, 7.4], "600 K": [5.9, 5.9, 5.9, 5.5], "900 K": [4.6, 4.6, 4.6, 4.4]}, "highest_power_factor_over_relaxation_time_1e10_W_per_m_K2_s": {"300 K": 12, "600 K": 13, "900 K": 11}, "doping_at_that_power_factor_per_cm3": {"300 K": 9e+20, "600 K": 1e+21, "900 K": 1e+21}, "seebeck_coefficient_at_that_power_factor_microvolt_per_K": {"300 K": -180, "600 K": -216, "900 K": -236}, "gap_of_these_bands_eV": 2.18}, "ground_state": {"method": "r²SCAN", "program": "dft", "energy_above_hull_meV_per_atom": 0, "magnetic_order": "none"}, "notes_on_the_results": {"notes": ["The electrons are so heavy that they may hop rather than move in bands, which the calculation assumes.", "The bands have a gap of 2.18 eV, against a gap of 2.18 eV without spin–orbit coupling.", "Within 0.3 eV of their bottom, the conduction bands have minima at Γ (one valley, shared by 2 bands), at a point near k = (0.02, 0, 0.42) (2 valleys, 0.15 eV higher) and at a point near k = (0, 0, 0.45) (2 valleys, 0.17 eV higher). Here k is in the reciprocal axes of the conventional cell. Valleys with a barrier of under 15 meV between them count as one.", "The highest power factor is sought among the dopings of 10¹⁷ to 10²¹ per cm³ that give the coefficient the carriers' own sign, and leave the Fermi level within 0.5 eV of the gap. At 600 and 900 K it is still rising at one of those limits."]}, "run_times": {"this_property": ["r²SCAN+SOC single point with band energies, 2 runs (22 atoms, 32 k-points): 26 s (bands at 19 k-points) and 92 s (bands at 67 k-points) on 16 vCPUs (Intel Xeon).", "BoltzTraP2, band interpolation and Boltzmann transport (22 atoms, 21 bands, 62 irreducible k-points): 5 s on 4 vCPUs (Intel Xeon).", "BoltzTraP2, band interpolation and search for valleys (22 atoms, 21 bands, 62 irreducible k-points): 2 s on 4 vCPUs (Intel Xeon).", "Together these used 32 vCPU-minutes."]}}